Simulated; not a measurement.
{"formula": "NbI5", "space_group": "P-1", "property": "relaxed structure and ground state", "method": {"name": "vdW-DF2", "program": "VASP 6.6.1", "in_general": "The crystal is relaxed with density functional theory in VASP, a plane-wave PAW code, using vdW-DF2, a nonlocal van der Waals functional, with spin. DFT starts from a learned potential's guess (PET-MAD or PET-OMat) where that lies near the starting structure, and from the starting structure too where the guess goes far. A few collinear magnetic orders are tried wherever a moment survives, and the relaxation keeps the starting symmetry unless such an order lowers it. All this is at 0 K, for perfectly ordered crystals, without zero-point energy, spin–orbit coupling or a Hubbard U. VASP gives the energies, forces and stresses, and our own optimiser moves the atoms and the cell, with the stress corrected for the finite cutoff.", "caveats": ["Spin–orbit coupling, which is left out, may narrow this gap. In our tests on 207 iodides, pooled over methods from PBE and r²SCAN to hybrids and G₀W₀, it took 0.2 eV off the gap in the median, and up to 0.5."]}, "structure": {"cell": {"a": 7.33, "b": 7.941, "c": 10.817, "alpha": 108.69, "beta": 91.07, "gamma": 116.23}, "sites": [["Nb", "2i", 0.1071, 0.2242, 0.2241], ["I", "2i", 0.0755, 0.814, 0.5626], ["I", "2i", 0.1243, 0.6145, 0.8504], ["I", "2i", 0.246, 0.188, 0.9547], ["I", "2i", 0.3121, 0.0078, 0.2511], ["I", "2i", 0.4546, 0.5866, 0.3342]], "relaxed_in": "vdW-DF2", "starting_structure": "a measured one from the Crystallography Open Database", "before_relaxation": {"space_group": "P-1", "cell": {"a": 6.977, "b": 7.591, "c": 10.322, "alpha": 109.07, "beta": 90.93, "gamma": 116.17}, "sites": [["Nb", "2i", 0.1066, 0.2243, 0.2242], ["I", "2i", 0.0781, 0.8134, 0.5585], ["I", "2i", 0.1271, 0.6116, 0.8508], ["I", "2i", 0.2483, 0.1893, 0.9545], ["I", "2i", 0.3154, 0.0051, 0.2512], ["I", "2i", 0.4618, 0.5921, 0.3364]]}}, "values": {"volume_Å3_per_atom": 43.78, "density_g_per_cm3": 4.6, "formation_energy_eV_per_atom": -0.489, "band_gap_eV": 0.72, "least_direct_gap_eV": 0.82, "magnetic_order": "none"}, "measured": ["Measured at an unlisted temperature: a = 6.977 Å, b = 7.591 Å, c = 10.322 Å, α = 109.07°, β = 90.93° and γ = 116.17° (Zeitschrift für Naturforschung B 35, 12, 1980; COD 7221145). The relaxed volume is 15.4% larger. In the measured cell, the relaxed fractional coordinates put every atom within 0.05 Å of its measured place."], "notes_on_the_results": {"notes": ["Relaxed NbI₅: space group P-1, 12 atoms in the primitive cell, 43.78 Å³ per atom, 4.60 g/cm³", "Neighbours: Nb has 6 I at 2.72 to 3.07 Å [NbI₆ octahedron, uneven bonds, angles 79 to 102°]. I1 has 1 Nb at 2.72 Å. I2 has 1 Nb at 2.77 Å. I3 has 2 Nb at 3.07 Å (101° apart). I4 has 1 Nb at 2.81 Å. I5 has 1 Nb at 2.72 Å.", "The strongest bonds, judged by their lengths, form separate Nb₂I₁₀ groups, and the shortest contact between those is I–I at 4.15 Å.", "DFT ends in this structure both from the starting structure and from a learned potential's guess.", "Formation energy: −0.489 eV per atom, from bcc Nb (space group Im-3m) and solid I₂ (space group Cmce).", "Magnetism: no moments survive from a start with parallel spins.", "Band gap (vdW-DF2): 0.72 eV, indirect, from a point near k = (0.12, −0.1, 0) to a point near k = (0.33, 0.14, −0.33). The least direct gap is 0.82 eV, at a point near k = (0.01, 0.03, 0.14). Spin–orbit coupling, which is left out, may narrow this gap. In our tests on 207 iodides, pooled over methods from PBE and r²SCAN to hybrids and G₀W₀, it took 0.2 eV off the gap in the median, and up to 0.5. Here k is in the reciprocal axes of the conventional cell."]}, "run_times": {"this_calculation": ["VASP, vdW-DF2 single point, 4 runs (12 atoms): from 74 s (12 k-points, spin-polarised, light settings) to 8.6 min (4×4×4 k-mesh) on 16 vCPUs (AMD EPYC), summing to 18 min.", "The learned potential PET-OMat, finite-difference Hessian to precondition DFT's relaxation, 3 runs (12 atoms): 10 to 12 s each on 4 vCPUs (AMD EPYC), summing to 34 s.", "VASP, vdW-DF2 relaxation, 3 runs (12 atoms): from 5.5 min (12 k-points, 6 steps) to 17 min (24 k-points, 8 steps) on 16 vCPUs (AMD EPYC), summing to 39 min.", "VASP, vdW-DF2 single point with band energies (12 atoms, 48 k-points, bands at 260 k-points): 12 min on 16 vCPUs (AMD EPYC).", "Together these used 18 vCPU-hours."]}}